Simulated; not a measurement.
{"formula": "Rh2Ir2Cu", "space_group": "P-3m1", "property": "electric field gradients and quadrupole couplings", "method": {"name": "r²SCAN", "program": "dft", "known_error": "These runs use's own PAW data, which differ from the ground state's."}, "notes": ["The gradients are for atoms at rest. Vzz is the tensor's principal value of largest size. A coupling is the size of eQVzz/h, for the isotope's tabulated quadrupole moment Q (Stone, IAEA, INDC(NDS)-0833, 2021).", "Spin–orbit coupling is left out, which can move the gradients at and beside Ir. In our tests it moved some heavy elements' by next to nothing, and Bi's in Bi₂Se₃ by over half."], "caution": "Some of these results are doubtful; see the notes after them.", "structure": {"cell": {"a": 2.698, "c": 10.821}, "sites": [["Rh", "2d", "1/3", "2/3", 0.1945], ["Ir", "2d", "1/3", "2/3", 0.6025], ["Cu", "1a", 0, 0, 0]], "relaxed_in": "r²SCAN", "starting_structure": "a calculated one from the Alexandria database"}, "values": {"sites": {"Rh": {"Vzz_1e21_V_per_m2": -1.95, "asymmetry": 0.0}, "Ir": {"Vzz_1e21_V_per_m2": 3.0, "asymmetry": 0.0, "Vzz_axis": "along c", "isotope": "191Ir", "quadrupole_coupling_size_MHz": 59.2, "highest_NQR_line_MHz": 29.6}, "Cu": {"Vzz_1e21_V_per_m2": -1.26, "asymmetry": 0.0, "isotope": "63Cu", "quadrupole_coupling_size_MHz": 6.69, "highest_NQR_line_MHz": 3.34}}}, "ground_state": {"method": "r²SCAN", "program": "dft", "energy_above_hull_meV_per_atom": 76, "magnetic_order": "none", "kind_of_order_is_decided_in_this_method": false}, "notes_on_the_results": {"notes": ["By Löwdin's projections in the DFT code, Ir's d orbitals hold 7.84 electrons, and dxy + dx²−y² − (dxz + dyz)/2 − dz² is 0.00, with z along the axis of Vzz. These counts move charge from anions to cations, so they compare only between sites with like neighbours, and to about 0.03 electron. A positive imbalance makes Vzz more positive, but uneven p orbitals, which aren't counted, often outweigh it.", "The gradient at Ir is less sure than the known error says.", "At Rh and Cu, a coarser mesh of k-points may change the gradient by up to a quarter, or by 0.04 × 10²¹ V/m² where it is small."]}, "run_times": {"this_property": ["r²SCAN single point with electric field gradients (5 atoms, 7,200 k-points): 68 s on 4 vCPUs (Intel Xeon).", "r²SCAN single point with electric field gradients on a coarser k-mesh as a check (5 atoms, 3,174 k-points): 37 s on 4 vCPUs (Intel Xeon).", "r²SCAN single point (5 atoms, 1,620 k-points): 23 s on 4 vCPUs (Intel Xeon).", "Together these used 8.5 vCPU-minutes."]}}